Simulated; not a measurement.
{"formula": "ScZrInAl", "space_group": "P4mm", "property": "electric field gradients and quadrupole couplings", "method": {"name": "r²SCAN", "program": "dft", "known_error": "In our tests on 74 crystals, none a known magnet or with a U, 83 quadrupole couplings lay typically 10% from the measured ones, but small ones can be far off, and in four salts with nearly degenerate d orbitals Fe's Mössbauer splittings were mostly 1.6 to 3 times too large."}, "notes": ["The gradients are for atoms at rest. Vzz is the tensor's principal value of largest size. A coupling is the size of eQVzz/h, for the isotope's tabulated quadrupole moment Q (Stone, IAEA, INDC(NDS)-0833, 2021).", "Spin–orbit coupling is left out, which can move the gradients at and beside In. In our tests it moved some heavy elements' by next to nothing, and Bi's in Bi₂Se₃ by over half.", "The gradients are those of the magnetic state, whose order, uneven filling of the orbitals or slight distortion can give a site a gradient or an asymmetry that the structure's symmetry forbids. Where it makes a site's atoms differ, the largest is given. An NQR line leaves out the hyperfine field of that order, which would split it.", "The remaining notes are on the crystal's structure and ground state.", "r²SCAN can give a metal moments that are too large, or that the real one lacks, and can choose the wrong order."], "caution": "Some of these results are doubtful; see the notes after them.", "structure": {"cell": {"a": 3.073, "c": 8.749}, "sites": [["Sc", "1a", 0, 0, 0], ["Zr", "1a", 0, 0, 0.4671], ["In", "1b", 0.5, 0.5, 0.7344], ["Al", "1b", 0.5, 0.5, 0.2347]], "relaxed_in": "r²SCAN", "starting_structure": "a calculated one from the Alexandria database"}, "values": {"sites": {"Sc": {"Vzz_1e21_V_per_m2": 0.27, "asymmetry": 0.0, "isotope": "45Sc", "quadrupole_coupling_size_MHz": 1.45, "highest_NQR_line_MHz": 0.31}, "Zr": {"Vzz_1e21_V_per_m2": 3.2, "asymmetry": 0.0, "isotope": "91Zr", "quadrupole_coupling_size_MHz": 13.6, "highest_NQR_line_MHz": 4.08}, "In": {"Vzz_1e21_V_per_m2": -14.3, "asymmetry": 0.0, "isotope": "115In", "quadrupole_coupling_size_MHz": 267, "highest_NQR_line_MHz": 44.5}, "Al": {"Vzz_1e21_V_per_m2": -2.88, "asymmetry": 0.0, "Vzz_axis": "along c", "isotope": "27Al", "quadrupole_coupling_size_MHz": 10.2, "highest_NQR_line_MHz": 3.06}}}, "ground_state": {"method": "r²SCAN", "program": "dft", "energy_above_hull_meV_per_atom": 67, "magnetic_order": "ferromagnetic", "kind_of_order_is_decided_in_this_method": false}, "notes_on_the_results": {"notes": ["By Löwdin's projections, Al's p orbital along the axis of Vzz holds 0.98 electrons, and the two across it 0.75 each on average. These counts move charge from anions to cations, so they compare only between sites with like neighbours, and to about 0.03 electron. In our tests such counts followed large changes of a gradient, but not always those of about 10%.", "At Sc, Zr and In, a coarser mesh of k-points may change the gradient by up to a quarter, or by 0.04 × 10²¹ V/m² where it is small.", "The remaining notes are on the crystal's structure and ground state.", "The magnetic order is undecided, since the lowest states are too close to rank with confidence."]}, "run_times": {"this_property": ["r²SCAN single point with electric field gradients, 2 runs (4 atoms, spin-polarised): 30 s (4,704 k-points) and 77 s (11,664 k-points) on 16 vCPUs (AMD EPYC).", "r²SCAN single point (4 atoms, 3,200 k-points, spin-polarised): 96 s on 4 vCPUs (AMD EPYC).", "Together these used 35 vCPU-minutes."]}}